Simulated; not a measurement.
{"formula": "Pd5Zn2", "space_group": "C2/c", "property": "plasma frequency and Fermi velocity", "method": {"name": "r²SCAN", "program": "The DFT code and BoltzTraP2 26.3.1", "known_error": "In our tests on 28 metals, its plasma frequencies missed the measured ones by 13% in the median and were mostly too high, most of all in the magnets Fe and FeSn, at 1.7 and 2.6 times the measured."}, "notes": ["BoltzTraP2 interpolated the bands from 6214 irreducible k-points. The sums over the Fermi surface are at 300 K, without spin–orbit coupling. The plasma frequency is Drude's, unscreened. All electrons are taken to have one mean free path λ, which isn't calculated. Correlations that make electrons heavier are left out."], "structure": {"cell": {"a": 12.317, "b": 4.593, "c": 7.195, "beta": 95.36}, "sites": [["Pd", "4e", 0, 0.2196, 0.25], ["Pd", "8f", 0.1323, 0.194, 0.9561], ["Pd", "8f", 0.2176, 0.3165, 0.3208], ["Zn", "8f", 0.0771, 0.3017, 0.6035]], "relaxed_in": "r²SCAN", "starting_structure": "a calculated one from the Alexandria database"}, "values": {"plasma_frequency_eV": 3.88, "rms_fermi_velocity_1e5_m_per_s": 4.65, "resistivity_times_mean_free_path_1e-16_ohm_m2": 16.6, "lowest_plasma_frequency_eV": 3.5, "highest_plasma_frequency_eV": 4.19, "resistivity_times_mean_free_path_along_best_axis_1e-16_ohm_m2": 14.8, "resistivity_times_mean_free_path_along_worst_axis_1e-16_ohm_m2": 19.9}, "ground_state": {"method": "r²SCAN", "program": "dft", "energy_above_hull_meV_per_atom": 35, "magnetic_order": "none"}, "notes_on_the_results": {"notes": ["The plasma frequency is 4.19 eV at 9° from [101], 3.92 along b and 3.50 at 20° from [10−1], with a root mean square of 3.88. On their own k-mesh, these sums have 0.39 states per eV and atom at the Fermi level.", "The resistivity times λ is 14.8 × 10⁻¹⁶ Ω m² at 10° from [101], 16.0 along b and 19.9 at 19° from [10−1], with a harmonic mean of 16.6."]}, "run_times": {"this_property": ["r²SCAN single point with band energies, 18 runs (14 atoms, 240 k-points): from 11 s (bands at 112 k-points) to 74 s (bands at 776 k-points) on 16 vCPUs, summing to 11 min.", "BoltzTraP2, band interpolation and Boltzmann transport, 4 runs (14 atoms): from 7 s (8 bands, 112 irreducible k-points) to 33 s (9 bands, 2,101 irreducible k-points) on 4 vCPUs (AMD EPYC), summing to 59 s.", "BoltzTraP2, band interpolation and Boltzmann transport (14 atoms, 9 bands, 6,214 irreducible k-points): 1.9 min on 32 vCPUs (Intel Xeon).", "Together these used 4.0 vCPU-hours."]}}